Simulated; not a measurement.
{"formula": "Sr2YF8", "space_group": "P-1", "property": "magnetic ground state among collinear orders", "method": {"name": "r²SCAN", "program": "dft", "known_error": "On insulators without a U in our tests, it told rightly whether a magnet has a net moment or is an antiferromagnet in 124 of 135, missed measured ordered moments by 0.4 μB on average, and gave an order to 9 of 22 that really have none. Its competing phases and elements may have used any of our builds. Put on one zero, their energies agreed within 0.13 meV per atom in nine of ten, but about one magnetic run in fifty ended in another state."}, "notes": ["The moments are spins alone, and a site's is that within a sphere whose radius is about 0.4 of its atom's shortest bond.", "A label such as F7 counts that element's sites, in the structure's order.", "Where the moments lie on non-metals, the gap in r²SCAN can be far narrower than a hybrid functional's."], "caution": "Some of these results are doubtful; see the notes after them.", "structure": {"cell": {"a": 6.807, "b": 6.942, "c": 7.457, "alpha": 64.7, "beta": 82.29, "gamma": 71.5}, "sites": [["Sr", "2i", 0.0058, 0.6349, 0.6804], ["Sr", "2i", 0.4777, 0.7851, 0.3529], ["Y", "1a", 0, 0, 0], ["Y", "1e", 0.5, 0.5, 0], ["F", "2i", 0.0724, 0.9862, 0.2873], ["F", "2i", 0.1445, 0.6145, 0.0004], ["F", "2i", 0.1812, 0.2294, 0.814], ["F", "2i", 0.2234, 0.5234, 0.4263], ["F", "2i", 0.2986, 0.0649, 0.5147], ["F", "2i", 0.3633, 0.8211, 0.0409], ["F", "2i", 0.3734, 0.2035, 0.2293], ["F", "2i", 0.3848, 0.5773, 0.7049]], "relaxed_in": "r²SCAN", "starting_structure": "a calculated one from the Alexandria database"}, "values": {"magnetic_order": "antiferromagnetic", "kind_of_order_is_decided_in_this_method": false, "net_moment_μB_per_formula_unit": 0.0, "site_moments_μB": {"F7": [0.38, -0.38], "F5": [0.54, -0.54]}, "list_of_orders_from_another_structure_or_filling": [{"order": "parallel spins", "energy_meV_per_magnetic_atom": 0}, {"order": "spins opposed in none of the F–F pairs at 2.84 Å, all at 4.42 Å and none at 5.82 Å", "energy_meV_per_magnetic_atom": 1.5}, {"order": "spins opposed in none of the F–F pairs at 2.84 Å, all at 4.42 Å and all at 5.82 Å", "energy_meV_per_magnetic_atom": 2.8}, {"order": "spins opposed in none of the F–F pairs at 2.84 Å, none at 4.42 Å and all at 5.82 Å", "energy_meV_per_magnetic_atom": 4.0}]}, "ground_state": {"method": "r²SCAN", "program": "dft", "energy_above_hull_meV_per_atom": 79}, "notes_on_the_results": {"notes": ["By their coarse meshes of k-points, the list's energies can be several meV off.", "The runs in the list of orders had another structure, spin state or filling of the orbitals than the ground state, so their energies don't measure the coupling of its spins.", "The crystal's relaxation began in space group C2/m with 11 atoms in the primitive cell, and didn't keep that symmetry.", "The magnetic order is undecided, since the lowest states are too close to rank with confidence. One of them has a net moment of 1.0 μB per formula unit, and the values are for another. Spins are parallel out to 4.03 Å, and opposed in all of the F5–F5 pairs at 4.49 Å and in all of the F7–F7 pairs at 4.74 Å. The spins form (1 0 −1) layers 1.7 to 3.0 Å apart, two up and two down.", "This is the lowest state found from 16 collinear starts. The list's distances and energies, per magnetic atom, are from rougher runs with fewer k-points, on the structure to which parallel spins first relaxed. The order that ends lowest has none at 2.84 Å, all at 4.42 Å, none at 4.45 Å and all at 4.48 Å opposed. With the two compared states relaxed and with the full k-points, this state lies 0.1 meV per magnetic atom below parallel spins. The gap depends on the order: in r²SCAN and on the same k-points, another state, with a net moment of 1.0 μB per formula unit, has a gap that is 0.07 eV narrower. The list leaves out further states, from +8.3 up. The atoms that count as magnetic here are 1/4 of the F.", "This order ends lower than any in the list, after a relaxation that strains the crystal by up to 4.1% and shifts atoms by up to 0.37 Å.", "Parallel spins gain 44 meV per magnetic atom when they are relaxed from this order's own structure. The comparison of the orders is with that state."]}}